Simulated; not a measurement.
{"material": "amorphous Hf₅₂Si₂₆La₂₂ oxide", "nominal_atomic_percent": {"Hf": 17.99, "La": 7.61, "O": 65.4, "Si": 9.0}, "how_its_cells_were_made": "The learned potential PET-MAD-S 1.6 cooled 6 melts of about 100 atoms (starting temperature 4300 to 4500 K) at 94 to 98 K/ps, with its pressure corrected to DFT's, to 45% of their starting temperature, and then to 300 K in a few ps. VASP, in r²SCAN+rVV10 without spin, then relaxed each glass's atoms and volume at 0 K. Springs kept the hot anions from pairing. So fast a quench leaves more disorder than a real glass has, and the composition may really crystallise or unmix.", "cell": "Number 1 of 6. One cell's values scatter about the glass's.", "atoms_in_the_cell": {"Hf": 18, "La": 8, "O": 66, "Si": 9}, "structure": {"method": "A learned potential's quench, last relaxed in r²SCAN+rVV10 by our DFT code.", "cubic_cell_side_angstrom": 10.988, "positions_angstrom": {"Hf": [[2.21, 0.43, 7.53], [6.43, 0.45, 1.97], [7.1, 6.11, 6.74], [3.27, 9.62, 0.82], [9.62, 0.69, 5.93], [10.33, 10.83, 2.71], [4.82, 8.85, 4.17], [1.61, 4.08, 2.07], [0.03, 7.56, 1.89], [9.06, 10.45, 10.82], [1.93, 10.07, 4.41], [0.31, 3.1, 7.85], [10.46, 4.91, 5.03], [5.75, 0.27, 9.59], [6.23, 8.15, 1.09], [2.59, 7.01, 10.48], [0.11, 4.65, 10.64], [5.24, 3.29, 3.19]], "La": [[8.4, 4.86, 1.85], [3.96, 8.27, 7.58], [8.75, 7.19, 9.61], [3.48, 3.1, 9.3], [5.63, 1.18, 6.03], [7.92, 3.01, 8.48], [9.32, 8.17, 5.04], [1.97, 2.35, 4.79]], "O": [[9.98, 9.16, 1.42], [3.32, 3.22, 2.68], [1.52, 4.25, 9.22], [7.74, 0.53, 9.83], [5.65, 6.62, 8.42], [7.78, 8.14, 7.23], [6.22, 9.56, 2.77], [4.89, 7.1, 3.31], [10.38, 6.51, 3.54], [0.43, 9.02, 3.58], [0.78, 0.35, 5.76], [5.82, 4.1, 9.76], [7.69, 8.92, 10.92], [1.68, 8.3, 0.95], [2.36, 6.77, 8.28], [4.5, 3.37, 5.15], [8.95, 5.92, 5.88], [10.75, 0.63, 0.49], [7.68, 10.88, 6.76], [7.95, 1.95, 5.32], [8.36, 0.19, 1.65], [1.52, 2.78, 0.39], [1.19, 4.44, 3.96], [5.72, 4.16, 1.4], [3.44, 9.76, 2.95], [10.78, 3.04, 5.82], [2.42, 0.33, 0.29], [6.6, 6.44, 10.84], [6.47, 4.11, 6.7], [5.3, 10.3, 0.5], [1.64, 5.72, 0.97], [10.88, 7.59, 7.41], [5.87, 1.79, 8.3], [9.86, 6.36, 0.64], [3.93, 4.26, 7.55], [6.42, 4.89, 3.8], [9.03, 4.01, 3.95], [4.0, 5.62, 10.26], [3.31, 0.36, 5.72], [5.34, 1.25, 3.48], [9.8, 1.66, 7.69], [1.14, 1.39, 9.23], [1.26, 0.53, 3.15], [7.89, 3.39, 0.02], [3.83, 0.37, 8.61], [9.87, 1.62, 3.67], [8.04, 5.47, 8.39], [3.23, 8.78, 9.84], [7.37, 2.45, 2.74], [5.68, 1.81, 0.26], [0.31, 6.47, 9.6], [5.7, 9.5, 5.96], [1.43, 9.62, 7.93], [7.29, 6.94, 2.39], [0.46, 5.16, 7.0], [10.0, 3.77, 9.32], [10.09, 9.34, 9.34], [4.31, 7.78, 0.81], [10.63, 3.98, 1.54], [6.96, 7.38, 4.88], [6.01, 9.61, 8.46], [2.11, 2.41, 7.17], [9.18, 10.32, 4.29], [10.01, 9.81, 6.74], [3.14, 8.63, 5.31], [5.04, 6.06, 5.94]], "Si": [[8.52, 2.48, 3.9], [6.35, 6.48, 3.68], [0.83, 6.36, 8.03], [5.55, 5.77, 9.79], [6.93, 9.51, 7.11], [1.15, 1.25, 10.87], [6.31, 3.33, 0.17], [10.87, 9.17, 7.92], [4.89, 4.49, 6.33]]}}, "density": {"method": "The volume that VASP's r²SCAN+rVV10 gave after the learned potential's quench.", "known_error": "It was 4% from the measured density (root mean square) in 45 oxide glasses and dense films.", "g_per_cm3": 7.05}, "thermal_conductivity": {"method": "Calculated by the harmonic theory of Allen and Feldman, in r²SCAN+rVV10 without spin, by our plane-wave PAW DFT code. That relaxed the cell's atoms again at its volume, to 0.003 eV/Å, and found its force constants by perturbation theory, at 500 eV and Γ. They were interpolated to 4×4×4 wavevectors, with the long-ranged forces of the Born charges. A mode's diffusivity sums its couplings to the others by the heat flux, and we gave that sum's delta function a Gaussian's standard deviation of 1.1 meV, which is four spacings of the lower half of the modes. The modes have Bose–Einstein statistics, and the structure is frozen at every temperature. Anharmonicity, the long free paths of sound waves, any electrons' heat and a film's interfaces are left out.", "known_error": "It usually reads low, and it failed its check on films. For about 55 bulk oxide glasses at room temperature, it gave a median 0.8 of the measured value, and 0.65 to 1.1 for eight in ten. About a quarter of those were measured as diffusivities, which we multiplied by our own heat capacities. For 19 oxide and nitride films the median was 0.8 too, but that range was 0.5 to 1.6, and it predicted the changes between one laboratory's films no better than assuming none. In–Zn and In–Ga–Zn oxides read 0.45 to 0.75, and no oxide of Hf or Zr could be checked. Other temperatures are nearly unchecked, and the cold values can be much lower still, as Si₃N₄'s was at 100 K.", "cautions": ["Some of these results are doubtful; see the notes after them."], "at_300_k_w_per_m_k": 0.708, "along_x_y_and_z_at_300_k_w_per_m_k": [0.703, 0.685, 0.736], "by_temperature_w_per_m_k": {"100 K": 0.36, "150 K": 0.491, "200 K": 0.588, "250 K": 0.658, "300 K": 0.708, "400 K": 0.771, "500 K": 0.807, "600 K": 0.829}, "notes_on_the_results": {"cautions": ["In this cell, some interpolated modes away from Γ are imaginary, and are left out.", "In this cell, halving or doubling the Gaussian changes the value at 100 K by 10%."]}}, "dielectric_response": {"method": "Perturbation theory in r²SCAN+rVV10 by our DFT code, on a shifted 2×2×2 mesh, with the ions' part from the harmonic modes at Γ. One soft mode can dominate that part in a cell.", "known_error": "These weren't themselves checked against measurements. In 356 oxide cells both constants were a median 2% above those of a method in VASP, whose static constant erred by about 25% against measured oxides. That one was 1.6 to 1.8 times too high for five of nine films with much La or Zr, and only 0.4 to 0.6 of the four highest measured constants, those of Nb₂O₅, SrTa₂O₆, LaLuO₃ and a bismuth borate.", "electronic_dielectric_constant": 3.84, "static_dielectric_constant": 22.5, "mean_born_charges_e": {"Hf": 4.84, "La": 4.2, "O": -2.3, "Si": 3.45}}, "run_times": ["r²SCAN+rVV10 relaxation, perturbation theory with a field and Allen–Feldman sums in our DFT code (101 atoms): 690 s on 16 vCPUs (AMD EPYC)."]}